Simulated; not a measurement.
{"formula": "HfNiCuAl", "space_group": "P6_3mc", "property": "plasma frequency and Fermi velocity", "method": {"name": "r²SCAN", "program": "The DFT code and BoltzTraP2 26.3.1", "known_error": "In our tests on 28 metals, its plasma frequencies missed the measured ones by 13% in the median and were mostly too high, most of all in the magnets Fe and FeSn, at 1.7 and 2.6 times the measured."}, "notes": ["BoltzTraP2 interpolated the bands from 2208 irreducible k-points. The sums over the Fermi surface are at 300 K, without spin–orbit coupling. The plasma frequency is Drude's, unscreened. All electrons are taken to have one mean free path λ, which isn't calculated. Correlations that make electrons heavier are left out."], "values": {"plasma_frequency_eV": 3.3, "rms_fermi_velocity_1e5_m_per_s": 3.05, "resistivity_times_mean_free_path_1e-16_ohm_m2": 15.8, "lowest_plasma_frequency_eV": 2.34, "highest_plasma_frequency_eV": 3.69, "resistivity_times_mean_free_path_along_best_axis_1e-16_ohm_m2": 13.6, "resistivity_times_mean_free_path_along_worst_axis_1e-16_ohm_m2": 23.6}, "structure": {"cell": {"a": 4.124, "c": 7.917}, "sites": [["Hf", "2b", "1/3", "2/3", 0], ["Ni", "2b", "1/3", "2/3", 0.3354], ["Cu", "2b", "1/3", "2/3", 0.6656], ["Al", "2a", 0, 0, 0.2645]], "relaxed_in": "r²SCAN", "starting_structure": "a calculated one from the Open Quantum Materials Database"}, "ground_state": {"method": "r²SCAN", "program": "dft", "energy_above_hull_meV_per_atom": 10, "magnetic_order": "none"}, "notes_on_the_results": {"notes": ["The plasma frequency is 3.69 eV in the ab plane and 2.34 along c, with a root mean square of 3.30. On their own k-mesh, these sums have 0.65 states per eV and atom at the Fermi level.", "The resistivity times λ is 13.6 × 10⁻¹⁶ Ω m² in the ab plane and 23.6 along c, with a harmonic mean of 15.8."]}, "run_times": {"this_property": ["r²SCAN single point with band energies, 2 runs (8 atoms, 500 k-points): 39 s (bands at 64 k-points) and 57 s (bands at 150 k-points) on 4 vCPUs (Intel Xeon).", "r²SCAN single point with band energies, 8 runs (8 atoms, 500 k-points): from 11 s to 41 s (both of those: bands at 320 k-points) on 16 vCPUs, summing to 2.9 min.", "BoltzTraP2, band interpolation and Boltzmann transport, 5 runs (8 atoms, 6 bands): from 5 s (150 irreducible k-points) to 39 s (2,208 irreducible k-points) on 4 vCPUs (Intel Xeon), summing to 66 s.", "Together these used 57 vCPU-minutes."]}}